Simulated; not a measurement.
{"formula": "MgS", "space_group": "Fm-3m", "property": "the electronic and static permittivities, Born charges and optical vibrations at Γ", "method": {"name": "the dielectric response, starting from the crystal as relaxed in r²SCANh", "program": "our DFT code", "run_in": "r²SCANh", "as_run": ["Our DFT code calculated the response to a field and the vibrations at Γ by perturbation theory in r²SCANh, for the relaxed crystal."], "by_quantity": ["birefringence: r²SCANh, of the electrons alone, at long wavelengths; in size", "refractive index: r²SCANh, of the electrons alone, at long wavelengths"], "in_general": "Perturbation theory gives the electronic permittivity and, except in most magnets, the Born charges. Where it can't take the ground state's functional, another stands in. Harmonic vibrations give the ions' part. Against measurements, r²SCAN's electronic permittivity was typically 5% off (HSE06's 2%), at worst 31% high or 66% low, and the top frequency 3%. Across 120 crystals, r²SCAN's static permittivity was typically 4% off below 20, and 21% above. Our DFT code gives the electrons' response and force constants. A repeat uses VASP. Our own scripts take slopes where runs give only forces or Berry phases, impose symmetry and sum rules, find the modes, and apply Gonze and Lee's formulas."}, "notes": ["Our DFT code calculated the response to a field and the vibrations at Γ by perturbation theory in r²SCANh, for the relaxed crystal."], "structure": {"cell": {"a": 5.198}, "sites": [["Mg", "4a", 0, 0, 0], ["S", "4b", 0.5, 0.5, 0.5]], "relaxed_in": "r²SCANh", "starting_structure": "a measured one from the Crystallography Open Database"}, "values": {"electronic_permittivity": 4.78, "static_permittivity": 14.4, "refractive_index": 2.186, "birefringence": 0, "lowest_optical_vibration_at_Γ_in_cm⁻¹": 237, "highest_vibration_at_Γ_without_the_longitudinal_shift_in_cm⁻¹": 237, "highest_vibration_at_Γ_with_the_longitudinal_shift_in_cm⁻¹": 411}, "notes_on_the_results": {"notes": ["Electronic permittivity ε∞, with the ions held: 4.78. Well below the gap and above the vibrations, the mean gives a refractive index of 2.186.", "Born charges in e, as means over directions: Mg +2.31, S −2.31.", "Static permittivity, with the ions free and the cell held: 14.4. The ions' part comes from the vibration at 237 cm⁻¹, whose kinetic energy is 57% Mg and 43% S.", "Optical vibrations at Γ, without the longitudinal shift, in cm⁻¹: 237* (×3). Those marked * are infrared-active. With the field that a long polar wave brings, the highest frequency in any direction is 411 cm⁻¹."]}, "run_times": {"this_calculation": ["Our DFT code, r²SCANh DFPT Γ-point phonons with their ground state (2 atoms, 6×6×6 k-mesh): 16 s on 16 vCPUs (Intel Xeon).", "Our DFT code, r²SCANh single point (2 atoms, 4×4×4 k-mesh): 4 s on 16 vCPUs (AMD EPYC).", "Our DFT code, r²SCANh DFPT permittivity and Born charges with their ground state, 2 runs (2 atoms): 5 s (4×4×4 k-mesh) and 22 s (7×7×7 k-mesh) on 16 vCPUs (Intel Xeon).", "Together these used 13 vCPU-minutes."]}}